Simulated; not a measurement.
{"formula": "Cs2MgBe2Se4", "space_group": "C2/m", "property": "band gap", "method": {"name": "HSE06, without phonons or spin–orbit coupling, but for the values that name the coupling", "program": "dft", "known_error": "In our tests on 150 semiconductors to which it gave 1 to 4 eV, HSE06 missed the measured gap by 0.3 eV on average, and was up to about 1 eV too narrow in ionic ones."}, "notes": ["Coordinates of k are in the reciprocal axes of the conventional cell."], "structure": {"cell": {"a": 15.058, "b": 3.869, "c": 8.142, "beta": 107.57}, "sites": [["Cs", "4i", 0.1314, 0, 0.5329], ["Mg", "2a", 0, 0, 0], ["Be", "4i", 0.3258, 0, 0.0256], ["Se", "4i", 0.2035, 0, 0.1428], ["Se", "4i", 0.4684, 0, 0.2038]], "relaxed_in": "r²SCAN+rVV10", "starting_structure": "a calculated one from the Alexandria database"}, "values": {"band_gap_eV": 3.36, "gap_type": "indirect, but nearly direct", "valence_top_at": "zone-boundary point k = (1, 0, −0.5)", "conduction_bottom_at": "zone-boundary point k = (0, 0, 0.5)", "least_direct_gap_eV": 3.37, "least_direct_gap_at": "zone-boundary point k = (0, 0, 0.5)", "band_gap_with_spin_orbit_eV": 3.35}, "ground_state": {"method": "r²SCAN+rVV10", "program": "dft", "energy_above_hull_meV_per_atom": 38, "band_gap_eV": 2.93, "magnetic_order": "none"}, "notes_on_the_results": {"notes": ["The gap with spin–orbit coupling is HSE06's, less the 0.01 eV that the coupling takes from the gap in r²SCAN on this structure."]}, "run_times": {"this_property": ["HSE06 single point with band energies (9 atoms, 48 k-points, bands at 5 k-points): 24 s on 16 vCPUs (Intel Xeon).", "r²SCAN single point, 2 runs (9 atoms): 6 s (48 k-points) and 13 s (200 k-points) on 4 vCPUs (Intel Xeon).", "r²SCAN single point with band energies, 2 runs (9 atoms, 48 k-points): 12 s (bands at 33 k-points) and 18 s (bands at 100 k-points) on 4 vCPUs (Intel Xeon).", "r²SCAN+SOC single point with band energies (9 atoms, 48 k-points, with a search for the band edges over many further k-points): 16 s on 16 vCPUs (Intel Xeon).", "Together these used 14 vCPU-minutes.", "Of these, the runs added for a study of the band edges with spin–orbit coupling (methods run: r²SCAN, r²SCAN+SOC) used 7.5 vCPU-minutes.", "A calculation may also rest on runs that weren't added for it."]}}